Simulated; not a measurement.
{"formula": "CaLa5In3", "space_group": "P-62m", "property": "relaxed structure and formation energy", "method": {"name": "r²SCAN", "program": "dft", "known_error": "On alloys and other crystals with few anions or none in our tests, it missed measured formation enthalpies by 0.05 eV per atom and volumes by 1.5% on average. Its competing phases and elements may have used any of our builds. Put on one zero, their energies agreed within 0.13 meV per atom in nine of ten, but about one magnetic run in fifty ended in another state."}, "notes": ["A learned potential took the relaxation's first steps, and DFT finished it. No distortion of lower symmetry was looked for, except any that an order of spins or orbitals brings, so the crystal may be unstable against one.", "The hull is built from a list of measured and predicted phases of these elements, in the same method. Most of those were relaxed by a learned potential and then loosely by DFT, which in a few left the potential's cell as it was.", "The states at the Fermi level are averaged over about 0.1 eV.", "A label such as La1 counts that element's sites, in the structure's order.", "The formation energy is relative to fcc Ca, double hcp La and tetragonal In."], "caution": "Some of these results are doubtful; see the notes after them.", "values": {"formation_energy_eV_per_atom": -0.519, "energy_above_hull_meV_per_atom": 0, "cohesive_energy_eV_per_atom": 3.73, "band_gap_eV": 0.0, "states_at_fermi_level_per_eV_per_atom": 0.36, "unenhanced_sommerfeld_coefficient_mJ_per_K2_per_mol_of_atoms": 0.85, "density_g_per_cm3": 6.05, "volume_Å3_per_atom": 32.93, "magnetic_order": "ferromagnetic", "kind_of_order_is_decided_in_this_method": true, "net_moment_μB_per_formula_unit": 1.95, "dimensions_of_bonding": 3, "is_polar": false, "nearest_neighbours_Å": {"La–La": 3.19, "La–In": 3.26, "Ca–Ca": 3.48}, "neighbours": {"Ca": "2 Ca at 3.48 and 3.60 Å, 6 In (3 at 3.64 and 3 at 3.76 Å) and 6 La (3 at 3.67 and 3 at 3.78 Å)", "La1": "5 In (3 at 3.28 and 2 at 3.54 Å), 4 La at 3.78 Å and 2 Ca at 3.78 Å", "La2": "5 In (2 at 3.26, 1 at 3.33 and 2 at 3.54 Å), 2 Ca at 3.67 Å and 4 La at 3.68 Å", "La3": "8 La (1 at 3.19 and 7 at 3.68 to 3.88 Å) and 6 In (3 at 3.63 and 3 at 3.85 Å)", "In1": "9 La (3 at 3.28, 2 at 3.54 and 4 at 3.85 Å) and 2 Ca at 3.64 Å", "In2": "9 La at 3.26 to 3.63 Å and 2 Ca at 3.76 Å"}, "lowest_mixture_of_other_formulas": [{"formula": "La5In3", "space_group": "I4/mcm", "share_of_atoms": 0.444, "formation_energy_eV_per_atom": -0.547, "structure_is_by_analogy": true}, {"formula": "CaLaIn", "space_group": "P6_3/mmc", "share_of_atoms": 0.333, "formation_energy_eV_per_atom": -0.569, "structure_is_from": "OQMD"}, {"formula": "La3In", "space_group": "P6_3/mmc", "share_of_atoms": 0.222, "formation_energy_eV_per_atom": -0.392, "structure_is_by_analogy": true}], "energy_above_that_mixture_meV_per_atom": 0}, "structure": {"cell": {"a": 9.834, "c": 7.078}, "sites": [["Ca", "2e", 0, 0, 0.2457], ["La", "3f", 0.3415, 0, 0], ["La", "3g", 0.6744, 0, 0.5], ["La", "4h", "1/3", "2/3", 0.2744], ["In", "3f", 0.6748, 0, 0], ["In", "3g", 0.3362, 0, 0.5]], "relaxed_in": "r²SCAN", "before_relaxation": {"source": "a calculated one from the Alexandria database", "space_group": "P6_3/mcm", "cell": {"a": 9.77, "c": 7.07}, "sites": [["Ca", "2b", 0, 0, 0], ["La", "4d", "1/3", "2/3", 0], ["La", "6g", 0.3376, 0, 0.25], ["In", "6g", 0.6727, 0, 0.25]]}}, "notes_on_the_results": {"notes": ["The crystal's relaxation began in space group P6_3/mcm with 18 atoms in the primitive cell, and didn't keep that symmetry.", "The La₃In in the mixture lies 6 meV per atom below a measured form, which is in space group Pm-3m (COD 1538828).", "Another structure of this formula, one from Alexandria in space group P6_3/mcm, lies 10 meV per atom above the crystal.", "DFT often gives a metal weak moments that the real one lacks, so this one's may not be real."]}, "run_times": {"relaxation_and_ground_state": ["The learned potential PET-MAD, first guess at the structure, which DFT may not use (18 atoms): 20 s on 4 vCPUs (AMD EPYC).", "r²SCAN single point, 2 runs (18 atoms): 15 s (80 k-points, light settings) and 36 s (36 k-points, spin-polarised) on 4 vCPUs (AMD EPYC).", "r²SCAN single point, 20 runs (spin-polarised): from 13 s (18 atoms, 80 k-points, light settings) to 99 s (36 atoms, 48 k-points, light settings) on 16 vCPUs, summing to 15 min.", "r²SCAN relaxation, 2 runs (spin-polarised): 54 s (18 atoms, 96 k-points, 5 steps) and 2.5 min (36 atoms, 48 k-points, 9 steps) on 16 vCPUs (AMD EPYC).", "r²SCAN single point, 2 runs (18 atoms, 80 k-points, spin-polarised, light settings): 37 to 44 s each on 16 vCPUs (AMD EPYC).", "r²SCAN single point with band energies (18 atoms, 175 k-points, bands at 68 k-points, spin-polarised): 1.9 min on 16 vCPUs (AMD EPYC).", "Together these used 6.0 vCPU-hours."]}}